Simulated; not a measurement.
{"formula": "CuCrHfSe4", "space_group": "Imma", "property": "refractive index and optical absorption", "method": {"name": "r²SCAN by independent particles, moved to HSE06's gap, without excitons, local fields, phonons or spin–orbit coupling", "program": "dft", "known_error": "We have no test on magnets, and in our tests on 54 other crystals with direct gaps over 1.2 eV, it missed the refractive index measured below the gap by 3% on average."}, "notes": ["HSE06 can open a false gap in a magnetic chalcogenide, pnictide or intermetallic compound of V, Cr, Fe, Co or Ni that is really a metal, or make a real gap far too wide: in one of our tests three times the measured one.", "The onsets share the error of HSE06's gap. In our tests on 44 magnetic insulators of 3d metals, HSE06 missed the measured gap, mostly an edge of absorption, by 0.7 eV on average, and was usually too wide.", "The remaining notes are on the crystal's structure and ground state.", "The ground state's band edges weren't searched for again with spin–orbit coupling, so its gap with that may be too wide. The ground state's two gaps alone don't show whether spin–orbit coupling has inverted the bands.", "r²SCAN can choose the wrong magnetic order, or give one to a crystal that really has none."], "caution": "Some of these results are doubtful; see the notes after them.", "values": {"refractive_index_at_long_wavelengths": 3.38, "electronic_permittivity": 11.5, "refractive_index_at_589_nm": 3.68, "refractive_index_at_589_nm_by_polarisation": {"along a": 3.74, "along b": 3.46, "along c": 3.87}, "birefringence_at_long_wavelengths": 0.156, "birefringence_at_589_nm": 0.415, "abbe_number": null, "onset_of_direct_absorption_at_1_per_μm_eV": 0.82, "onset_above_band_gap_eV": 0.09, "onset_of_direct_absorption_at_10_per_μm_eV": 1.69, "direct_absorption_at_589_nm_per_μm": 19, "efficiency_of_an_ideal_solar_cell_0.5_μm_thick_by_direct_absorption_percent": 22.4}, "structure": {"cell": {"a": 7.539, "b": 7.582, "c": 10.635}, "sites": [["Cu", "4e", 0, 0.25, 0.6201], ["Cr", "4a", 0, 0, 0], ["Hf", "4c", 0.25, 0.25, 0.25], ["Se", "8h", 0, 0.0024, 0.2427], ["Se", "8i", 0.2314, 0.25, 0.0003]], "relaxed_in": "r²SCAN", "starting_structure": "a calculated one from the Materials Project"}, "ground_state": {"method": "r²SCAN", "program": "dft", "energy_above_hull_meV_per_atom": 5, "magnetic_order": "antiferromagnetic"}, "notes_on_the_results": {"notes": ["Every transition is moved up by 0.47 eV, which makes the least direct gap 0.73 eV, as in HSE06. That is also its band gap.", "The transition across r²SCAN's least direct gap is weak: its Kane energy 2|p|²/m is 0.38 eV, as a mean over polarisations (0.21 along a, 0.00 along b and 0.93 along c). That is summed over the 2 transitions within about 0.03 eV of the lowest. The first transition at that point whose mean Kane energy is 1 eV or more lies 0.98 eV higher.", "Some polarisation reaches 1 per μm at 0.78 eV, and at 0.90 eV all of them do, a spread of 0.13 eV. By axis, it is first reached at 0.90 eV along a, 0.83 eV along b and 0.78 eV along c.", "Up to 8 eV, the mean ε₂, smoothed by 0.1 eV, has peaks of 13 at 2.8 eV and 7.2 at 5.9 eV.", "Light of 589 nm lies above the direct gap, so the index there is the real part of a complex one, which we haven't tested and which can change fast with the wavelength. The mean index rises by 0.0955 from 656 to 486 nm, for an Abbe number of 28.0, which doesn't count, since the crystal absorbs at or near those wavelengths.", "Sunlight (AM1.5G) offers 58.9 mA/cm² above the band gap of 0.73 eV, of which a film 500 nm thick on a mirror, with no reflection at its front, absorbs 54.0. With only the radiative loss of a perfect absorber with that gap, a film's efficiency would be 22.4%. That is as uncertain as the absorption near the edge.", "The shift exceeds the gap that it corrects, so the strength of the absorption near the edge is uncertain. Where that absorption is strong, the index is uncertain too, even at long wavelengths. In a magnet one shift for all transitions is crude, and those within an ion's own shell, which colour many such crystals, are missing.", "The remaining notes are on the crystal's structure and ground state.", "Calculated moments can open a gap as narrow as this crystal's in one that is really a metal, as r²SCAN's do in TaSe₂, though a real gap may also be wider."]}, "run_times": {"this_property": ["HSE06 single point with band energies, 2 runs (28 atoms, 18 k-points, spin-polarised): 98 s (bands at 7 k-points) and 2.2 min (bands at 4 k-points) on 32 vCPUs (AMD EPYC).", "PBEsol+U single point, 6 runs (28 atoms, 4 k-points, spin-polarised): 18 s to 2.9 min each on 4 vCPUs, summing to 5.5 min.", "PBEsol+U search for the lowest filling of the orbitals (28 atoms, 4 k-points, spin-polarised, light settings): 19 s on 4 vCPUs (AMD EPYC 9R45).", "HSE06 single point with band energies (28 atoms, 18 k-points, bands at 4 k-points, spin-polarised): 7.1 min on 32 vCPUs (AMD EPYC).", "r²SCAN single point with independent-particle optics (28 atoms, 150 k-points, 75-point k-mesh for the optics, 400 bands, k·p interpolation between the k-points, spin-polarised): 4.3 min on 16 vCPUs (AMD EPYC).", "r²SCAN single point with independent-particle optics (28 atoms, 150 k-points, 1 k-point for the optics, 75 empty bands, spin-polarised): 2.6 min on 16 vCPUs (AMD EPYC).", "Together these used 8.1 vCPU-hours."]}}